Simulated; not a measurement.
{"formula": "HfPdAu", "space_group": "Cmmm", "property": "relaxed structure and formation energy", "method": {"name": "r²SCAN", "program": "our DFT code", "known_error": "On alloys and other crystals with few anions or none in our tests, it missed measured formation enthalpies by 0.05 eV per atom and volumes by 1.5% on average. Its competing phases and elements may have used any of our builds. Put on one zero, their energies agreed within 0.13 meV per atom in nine of ten, but about one magnetic run in fifty ended in another state."}, "notes": ["A learned potential took the relaxation's first steps, and DFT finished it. No distortion of lower symmetry was looked for, except any that an order of spins or orbitals brings, so the crystal may be unstable against one.", "The values with spin–orbit coupling rest on a further run, with no atom moved. All the others leave it out. In our tests on six compounds, our DFT code and VASP differed by 0.01 eV per atom on average in the coupling's effect on the formation energy.", "The hull is built from a list of measured and predicted phases of these elements, in the same method. Most of those were relaxed by a learned potential and then loosely by DFT, which in a few left the potential's cell as it was.", "In our tests the cohesive energies of 22 transition metals missed by 0.4 eV per atom on average, and a compound carries its elements' errors in proportion.", "The states at the Fermi level are averaged over about 0.1 eV.", "A label such as Hf1 counts that element's sites, in the structure's order.", "The formation energy is relative to hcp Hf, fcc Pd (ferromagnetic in r²SCAN, unlike the real metal; the moments lower that metal by about 10 meV per Pd atom) and fcc Au."], "structure": {"cell": {"a": 4.926, "b": 8.676, "c": 4.93}, "sites": [["Hf", "2a", 0, 0, 0], ["Hf", "2c", 0.5, 0, 0.5], ["Pd", "4i", 0, 0.3394, 0], ["Au", "4j", 0, 0.1669, 0.5]], "relaxed_in": "r²SCAN", "before_relaxation": {"source": "a calculated one from the Alexandria database", "space_group": "Cmmm", "cell": {"a": 4.953, "b": 8.748, "c": 4.959}, "sites": [["Hf", "2a", 0, 0, 0], ["Hf", "2c", 0.5, 0, 0.5], ["Pd", "4i", 0, 0.34, 0], ["Au", "4j", 0, 0.1665, 0.5]]}}, "values": {"formation_energy_eV_per_atom": -0.779, "energy_above_hull_meV_per_atom": 29, "cohesive_energy_eV_per_atom": 5.41, "band_gap_eV": 0.0, "states_at_fermi_level_per_eV_per_atom": 0.25, "unenhanced_sommerfeld_coefficient_mJ_per_K2_per_mol_of_atoms": 0.59, "density_g_per_cm3": 15.19, "volume_Å3_per_atom": 17.56, "magnetic_order": "none", "formation_energy_with_spin_orbit_eV_per_atom": -0.801, "band_gap_with_spin_orbit_eV": 0.0, "states_at_fermi_level_with_spin_orbit_per_eV_per_atom": 0.24, "dimensions_of_bonding": 3, "is_polar": false, "nearest_neighbours_Å": {"Pd–Pd": 2.79, "Hf–Pd": 2.83, "Au–Au": 2.85}, "neighbours": {"Hf1": "6 Pd (4 at 2.83 and 2 at 2.94 Å), 4 Au at 2.86 Å and 4 Hf at 3.48 Å", "Hf2": "4 Pd at 2.83 Å, 6 Au (4 at 2.86 and 2 at 2.89 Å) and 4 Hf at 3.48 Å", "Pd": "3 Pd (1 at 2.79 and 2 at 2.91 Å), 5 Hf (4 at 2.83 and 1 at 2.94 Å) and 2 Au at 2.88 Å", "Au": "3 Au (2 at 2.85 and 1 at 2.90 Å), 5 Hf (4 at 2.86 and 1 at 2.89 Å) and 2 Pd at 2.88 Å"}, "lowest_mixture_of_other_formulas": [{"formula": "Hf2PdAu3", "space_group": "P4mm", "share_of_atoms": 0.5, "formation_energy_eV_per_atom": -0.725, "structure_is_from": "OQMD"}, {"formula": "Hf2Pd3Au", "space_group": "P4mm", "share_of_atoms": 0.5, "formation_energy_eV_per_atom": -0.825, "structure_is_from": "OQMD"}], "energy_above_that_mixture_meV_per_atom": -4}, "notes_on_the_results": {"notes": ["The crystal lies 29 meV per atom above another structure of this formula, one from OQMD in space group I4mm. That structure has a formation energy of −0.807 eV per atom and 17.6 Å³ per atom, and is listed with 3 atoms in its primitive cell. On its own mesh of k-points, that structure's gap is zero in r²SCAN.", "No lower state came from starting with parallel spins.", "Its electrons could fill whole bands, but these overlap the next by at least 1.81 eV."]}, "run_times": {"relaxation_and_ground_state": ["The learned potential PET-MAD, first guess at the structure, which DFT may not use (6 atoms): 13 s on 4 vCPUs (AMD EPYC).", "Our DFT code, r²SCAN single point, 5 runs (6 atoms): from 11 s (96 k-points, spin-polarised) to 26 s (800 k-points) on 4 vCPUs (Intel Xeon), summing to 96 s.", "Our DFT code, r²SCAN relaxation, 2 runs (6 atoms): 9 s (800 k-points, 3 steps) and 14 s (448 k-points, 5 steps) on 16 vCPUs (Intel Xeon).", "Our DFT code, r²SCAN single point with band energies (6 atoms, 448 k-points, bands at 377 k-points): 12 s on 16 vCPUs (Intel Xeon).", "Our DFT code, r²SCAN single point with density of states (6 atoms, 216 k-points, 1,728-point k-mesh for the density of states): 27 s on 4 vCPUs (Intel Xeon).", "Our DFT code, r²SCAN+SOC single point with density of states (6 atoms, 216 k-points, 1,728-point k-mesh for the density of states): 43 s on 16 vCPUs (Intel Xeon).", "Together these used 30 vCPU-minutes."]}}